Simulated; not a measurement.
{"formula": "TeO2", "space_group": "Pbca", "property": "point defect", "of": {"defect": "C on O's site", "site": ["O", "8c", 0.2137, 0.0808, 0.6666]}, "method": {"name": "r²SCAN+rVV10 supercell at one k-point, searched from several starting structures in PBEsol, corrected for its size, and set against HSE06's band edges", "program": "VASP 6.6.1, with our DFT code for the band edges and the permittivity, and pydefect 0.10.1 for the correction", "known_error": "Twenty-four acceptors' levels were 0.26 eV from measured ones on average, and mostly too deep; formation energies were 0.5 eV off for Schottky and Frenkel pairs, nearly all in halides, and a like calculation of neutral oxygen vacancies was 0.8 eV off."}, "notes": ["Charges from +4 to −2 were calculated, in a supercell of 96 atoms whose images lie 11.2 Å apart. There, at one mean-value k-point, away from Γ, VASP relaxed 23 defect structures with PBEsol, and then, with r²SCAN+rVV10, the best at each charge that the defect held. A relaxation stops, often at its first step in the second functional, once it is predicted to gain under 4 meV more in the first or 8 meV in the second, and that gain is counted. One that runs out of steps may have up to 50 meV left. The size correction (after Kumagai and Oba) uses a static permittivity of 8 to 23 by axis. Of two sites it is on the one that is lowest at a charge of −2, by 0.24 eV in PBEsol. Its other charges were started only there, and on another site its levels may differ.", "The remaining notes are on the crystal's structure and ground state.", "A real form can lie above another if it is made at high pressure or temperature. DFT can also misrank two forms, as r²SCAN puts rutile above anatase, and hcp Co above bcc.", "The gap in r²SCAN+rVV10 is typically 20 to 30% too narrow, by our tests."], "caution": "Some of these results are doubtful; see the notes after them.", "values": {"stable_charges": null, "transition_levels": null, "formation_energy_with_fermi_level_at_valence_band_top_eV": null, "formation_energy_with_fermi_level_in_mid_gap_eV": null}, "structure": {"cell": {"a": 5.359, "b": 5.61, "c": 12.159}, "sites": [["Te", "8c", 0.0205, 0.123, 0.1177], ["O", "8c", 0.139, 0.1697, 0.9715], ["O", "8c", 0.2137, 0.0808, 0.6666]], "relaxed_in": "r²SCAN+rVV10", "starting_structure": "a measured one from the Crystallography Open Database"}, "ground_state": {"method": "r²SCAN+rVV10", "program": "our DFT code", "energy_above_hull_meV_per_atom": 7, "magnetic_order": "none"}, "notes_on_the_results": {"notes": ["The band edges are HSE06's, by our DFT code, 3.3 eV apart. Aligned by the mean electrostatic potential, HSE06's valence-band top lies 0.47 eV below r²SCAN+rVV10's, and its conduction-band bottom 0.28 eV above r²SCAN+rVV10's, whose gap is 2.55 eV with the supercell's settings. These values leave out spin–orbit coupling, which narrows the ground state's gap by 0.07 eV. Unless it is said below, a deep level stays put while those edges move, so its depth changes by that edge's shift.", "The defect's levels aren't settled, since at a charge of +1 and −1 a run didn't finish or didn't settle.", "The study goes on without counting those runs of the defect, so none of the numbers below is settled. As the Fermi level rises through the gap, the defect's charge goes from +4 to +2, then −2. (+4/+2) lies 1.09 eV above the valence-band top and 2.20 eV below the conduction-band bottom. It takes more than one electron at once (negative U), and there the charge +3 lies 0.30 eV higher. (+2/−2) lies 1.94 eV above the valence-band top and 1.35 eV below the conduction-band bottom. It takes more than one electron at once (negative U), and there the charge +1 lies 0.12 eV higher, 0 lies 0.14 eV higher and −1 lies 0.53 eV higher.", "At a charge of −2, it has 3 Te at 2.04 to 2.13 Å, where O had 2 Te at 1.92 to 2.05 Å, and lies 0.5 Å off the site. At a charge of +2, it has 1 O at 1.20 Å, where O had 2 Te at 1.92 to 2.05 Å (of which 2 Te are now 2.25 to 2.44 Å away), and lies 1.4 Å off the site, and one Te atom has moved 0.8 Å away from the defect's site. At a charge of +4, it has 1 O at 1.15 Å, where O had 2 Te at 1.92 to 2.05 Å (of which 2 Te are now 2.63 to 3.57 Å away), and lies 1.7 Å off the site, and one O atom has moved 0.9 Å towards the defect's site.", "Formation energy, not settled: 4.75 eV with the Fermi level in mid-gap (−0.72 eV at the valence-band top and 2.63 eV at the conduction-band bottom), under the conditions of growth that favour the defect most, with chemical potentials, counted from the elements at 0 K, of −0.81 eV for C and −1.67 eV for O, in equilibrium with elemental Te and solid CO₂ from the Materials Project. Where the energy is below zero, the defect would form until it had moved the Fermi level.", "At a charge of +4 the defect can capture an electron from the conduction-band bottom, which frees 1.91 eV. Its luminescence isn't settled, since its levels aren't, so these numbers are only for information. The atoms then rearrange, by 21.3 amu^½ Å in mass-weighted distance, and give 1.17 eV to phonons, so the emission peaks at 0.73 eV. Of that relaxation, 0.08 eV is the correction for the cell's size, mostly for the ions' polarisation beyond it. The motion and its forces are only those within the cell. An atom moves by 1.5 Å or more, so that distance is too long if a like site lies nearer. By the forces that set off that motion, the phonons' mean energy is 48 meV, and so the Huang–Rhys factor is 25. That makes the band 0.56 eV wide at half its height in the cold, and 0.65 eV at 300 K. The two states' parabolas cross 0.11 eV up, which is the classical barrier to capture without light. Any error in HSE06's gap passes into these energies. This capture is at the level (+4/+3), 1.38 eV above the valence-band top and 1.91 eV below the conduction-band bottom. That isn't among the levels above, since the state at a charge of +3 misses being stable by 0.30 eV where it comes nearest. In that state, with one unpaired electron and 61% of the atoms' spin on one Te, two O and one C, it has 1 O at 1.17 Å, where O had 2 Te at 1.92 to 2.05 Å (of which 2 Te are now 2.46 to 2.69 Å away), and lies 1.3 Å off the site, and one Te atom has moved 1.0 Å away from the defect's site.", "At a charge of +1 and −1 at least one starting structure didn't settle, or rearranged the whole cell, and is left out.", "No charge more positive than +4 was calculated, though it may reach one, so a level may be missing, and the formation energy too high. Only the nearest neighbours are listed, so longer bonds may be left out.", "The remaining notes are on the crystal's structure and ground state.", "The crystal lies 7 meV per atom above another structure of this formula, a measured one (COD 1530871) in space group P4_32_12, whose strongest bonds, judged by their lengths, form a three-dimensional network."]}, "run_times": {"this_property": ["Our DFT code, r²SCAN single point, 2 runs (24 atoms): 9 s (24 k-points) and 24 s (100 k-points) on 4 vCPUs (AMD EPYC).", "Our DFT code, r²SCAN single point with band energies (24 atoms, 24 k-points, bands at 70 k-points): 13 s on 16 vCPUs (AMD EPYC).", "Our DFT code, r²SCAN single point with band energies, 2 runs (24 atoms): 12 s (24 k-points, bands at 12 k-points) and 24 s (64 k-points, bands at 4 k-points) on 4 vCPUs (AMD EPYC).", "Our DFT code, HSE06 single point with band energies (24 atoms, 24 k-points, bands at 1 k-point): 91 s on 16 vCPUs (AMD EPYC).", "Our DFT code, r²SCAN DFPT Γ-point phonons, permittivity and Born charges with their ground state (24 atoms, 48 k-points, further k-points of its own for the field's response): 84 s on 16 vCPUs (AMD EPYC).", "pydefect, finite-size charge corrections, 25 runs: 2 to 3 s each on 4 vCPUs, summing to 57 s.", "Its runs, timed or not, include those on the perfect crystal, and any on an element, but not those behind its hull of competing phases."]}}